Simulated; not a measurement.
{"formula": "K5Na3Br8", "space_group": "R-3m", "property": "orbital make-up of the electronic states", "method": {"name": "r²SCAN+rVV10, with Löwdin's projections of the states", "program": "our DFT code", "known_error": "In our tests on 61 crystals, our DFT code and VASP agreed within 0.05 eV on a centre and 1 point on a share nine times in ten, but another choice of orbitals often changes a share by 10 to 60% of itself, and typically moves a centre by 0.1 eV, or by 0.3 for an early metal's d and 0.7 for a metal's p."}, "notes": ["Our DFT code projects the states on free atoms' orbitals, made orthogonal by Löwdin's method, and our own script averages over energy, so counts and shares are approximate.", "A shell's centre is the mean energy of the middle 80% of its filled states, over all its element's atoms, and its marks are the means around their 10% and 90% points. Its count includes its share of the bonds, so a formally empty shell has one too.", "Energies are from the valence-band top, and states are counted down to −17 eV. A shell may have gaps between its marks, so its centre is a mean and needn't be a level. Weight in a distant band can pull a mark far out, and the centre too.", "The shares of the highest filled and the lowest empty state are means over any states that are degenerate with them. Those within 0.3 eV can differ, since a flatter band nearby can outweigh that state.", "These states are calculated without spin–orbit coupling, which would split Br 4p.", "The remaining notes are on the crystal's structure and ground state.", "The gap of a halide in r²SCAN+rVV10 is typically 25 to 35% too narrow, by our tests."], "caution": "Some of these results are doubtful; see the notes after them.", "structure": {"cell": {"a": 8.903, "c": 21.964}, "sites": [["K", "3a", 0, 0, 0], ["K", "3b", 0, 0, 0.5], ["K", "9d", 0.5, 0, 0.5], ["Na", "9e", 0.5, 0, 0], ["Br", "6c", 0, 0, 0.2583], ["Br", "18h", 0.1605, 0.8395, 0.5895]], "relaxed_in": "r²SCAN+rVV10", "starting_structure": "a calculated one from the Alexandria database"}, "values": {"filled_shells": {"K 3p": {"electrons_per_atom": 6.0, "centre_eV": -11.46, "lower_mark_eV": -11.8, "upper_mark_eV": -11.1}, "Br 4p": {"electrons_per_atom": 5.8, "centre_eV": -0.63, "lower_mark_eV": -1.3, "upper_mark_eV": -0.2}}, "shares_within_0.3_eV_of_the_valence_band_top_percent": {"Br 4p": 99, "the rest": 1}, "shares_within_0.3_eV_of_the_conduction_band_bottom_percent": {"Br 4p": 2, "the rest": 98}, "shares_of_the_highest_filled_state_percent": {"Br 4p": 99, "the rest": 1}, "shares_of_the_lowest_empty_state_percent": {"the rest": 100}}, "ground_state": {"method": "r²SCAN+rVV10", "program": "our DFT code", "energy_above_hull_meV_per_atom": 18, "magnetic_order": "none"}, "notes_on_the_results": {"notes": ["The highest energy at which K 3p holds most of the states is −11.07 eV, and the next band begins 9.40 eV above that.", "The rest of the states lies in shells that aren't named, such as most elements' outer s, or in no orbital, as between the atoms. At the conduction-band bottom it is so large that the named shells are a poor description. Most metals' empty p shells aren't projected on, so their neighbours' counts and shares take in part of that weight."]}, "run_times": {"this_property": ["Our DFT code, r²SCAN+rVV10 single point with density of states (16 atoms, 4×4×4 k-mesh, 8×8×8 k-mesh for the density of states): 22 s on 16 vCPUs (Intel Xeon)."]}}